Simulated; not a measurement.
{"material": "HfO2 with Sn on 25% of the cation sites, stress-free", "wanted": "its permittivity, stiffness and piezoelectric constants", "series": ["HfO2 with 8 X on cation sites, in a cell of 32 formula units, stress-free: the element X changes", "Fluorite oxides with 8 Sn on cation sites, in a cell of 32 formula units, stress-free: the host changes", "HfO2 with n Sn on cation sites, in a cell of 32 formula units, stress-free: the number n changes"], "method": "Plane-wave PAW DFT in our DFT code, at 0 K, in a neutral periodic cell of 32 formula units, Hf24Sn8O64, with a smooth cutoff centred at 570 eV (510 in HSE06). Structures were searched with the learned potential PET-MAD, and relaxed on the forces of r²SCAN+rVV10. The cations are in one fixed quasi-random arrangement. The search for the tetragonal phase leans against forms in which Hf and Zr lose their eighth bond, so such a form can lie lower. The cell's edges are relaxed and its angles held, but for the monoclinic one. Values in r²SCAN, PBEsol, LDA and HSE06 are each relaxed again in that functional, on its own lattice. Gaps are between the last filled and the first empty level on four k-points that include Γ, after a search for lower electronic states. Optical permittivities and Born charges are by perturbation theory, on k-points that our DFT code refines. The ions' harmonic response, the stiffness and the Berry phases are by finite differences on the k-point (¼, ¼, ¼), and in HSE06 on those four points.", "definitions": "Permittivities are relative and at fixed strain, stiffnesses are at fixed field, and piezoelectric constants are the proper ones. All are those of one domain, with no part from moving walls, hopping defects or a change of phase. Axes 1, 2 and 3 are x, y and z, which lie along or near each cell's a, b and c. In the polar phase a is the long axis, and c points along the polarisation as counted from the fluorite structure. The tetragonal phase has a cell like the fluorite's, and its fourfold axis is that of its largest shift, which is usually a. d33f is along c, with the plane across it clamped. A mean is a third of the trace. The effective polar frequency is that at which one vibration with all the Born charges' strength would give the ions' part of the permittivity. The shifts are means along axis 3, for a field or a strain along it, and linearity is tested only there. Coordinations are Hoppe's effective ones.", "known_errors": ["Mean errors of r²SCAN+rVV10 against measurements at room temperature, with marks that were set beforehand: monoclinic and polar fluorites' static permittivity, 17% on 4 values (mark 25%); bulk yttria-stabilised zirconia's static permittivity, 21% on 4 values (mark 20%) and 44% on 1 change with doping, which misses; doped tetragonal and cubic films' static permittivity, 41% on 6 values (mark 25%), which misses; yttria-stabilised zirconia's optical permittivity, 9% on 1 value (mark 10%).", "For HfO2 and its alloys alone, the sizes were off by these amounts: static permittivity −31 to +145% (8 values).", "For ZrO2 and its alloys alone, the sizes were off by these amounts: static permittivity −11 to +27% (6 values); optical permittivity +9% (1 value).", "Laboratories differ by up to about half on these permittivities. Stiffnesses, piezoelectric constants, strained films and uncompensated vacancies weren't checked against measurements.", "Against denser k-meshes, in one or two doped cells, the semilocal permittivities, stiffnesses and e33 moved by 0.2% at most, and the shears' e by under 2%, but the one k-point splits tetragonal HfO2's two equal principal values by up to 6%.", "In 16 polar cells VASP, along our DFT code's patterns of shifts, differed on average by 2.9% in the ions' part of ε33, 3.7% in e33 and 0.6% in C33.", "In 3 doped hafnias, the standard deviation between two or three quasi-random arrangements was 0 to 2% in the monoclinic phase's mean static permittivity, 1 to 5% in the polar one's, 18 to 39% in the tetragonal one's and 7 to 43% in e33.", "In 5 doped zirconias, the standard deviation between two or three quasi-random arrangements was 0 to 1% in the monoclinic phase's mean static permittivity, 1 to 10% in the polar one's, 2 to 7% in the tetragonal one's and 3 to 32% in e33."], "doubts": ["Some of these results are doubtful; see the notes after them."], "phases": {"polar orthorhombic (Pca2₁)": {"mean_static_permittivity": {"r²SCAN+rVV10": 21.8, "PBEsol": 23.1, "LDA": 21.1}, "static_permittivity_11_22_33": {"r²SCAN+rVV10": [17.8, 22.5, 24.9], "PBEsol": [19.1, 24.4, 25.8], "LDA": [18.2, 22.4, 22.6]}, "mean_optical_permittivity": {"r²SCAN+rVV10": 4.68, "PBEsol": 5.14, "LDA": 5.15}, "e33_C_per_m2": {"r²SCAN+rVV10": -2.83, "PBEsol": -2.56, "LDA": -2.13}, "e31_C_per_m2": {"r²SCAN+rVV10": -4.53, "PBEsol": -4.12, "LDA": -2.76}, "e32_C_per_m2": {"r²SCAN+rVV10": -2.33, "PBEsol": -2.15, "LDA": -1.7}, "e15_C_per_m2": {"r²SCAN+rVV10": -0.72, "PBEsol": -0.66, "LDA": -0.42}, "e24_C_per_m2": {"r²SCAN+rVV10": 0.19, "PBEsol": 0.24, "LDA": 0.38}, "d33_pm_per_V": {"r²SCAN+rVV10": -8.2, "PBEsol": -6.2, "LDA": -3.9}, "d31_pm_per_V": {"r²SCAN+rVV10": -27.8, "PBEsol": -21.6, "LDA": -7.9}, "d32_pm_per_V": {"r²SCAN+rVV10": 0.8, "PBEsol": 0.3, "LDA": -0.6}, "d15_pm_per_V": {"r²SCAN+rVV10": -12.7, "PBEsol": -11.8, "LDA": -5.5}, "d24_pm_per_V": {"r²SCAN+rVV10": 1.6, "PBEsol": 2.5, "LDA": 4.1}, "d33f_pm_per_V": {"r²SCAN+rVV10": -8.18, "PBEsol": -7.58, "LDA": -5.67}, "C11_C22_C33_GPa": {"r²SCAN+rVV10": [175, 376, 354], "PBEsol": [194, 360, 343], "LDA": [309, 393, 378]}, "C23_C13_C12_GPa": {"r²SCAN+rVV10": [101, 7, 70], "PBEsol": [103, 26, 80], "LDA": [124, 77, 127]}, "C44_C55_C66_GPa": {"r²SCAN+rVV10": [93, 66, 124], "PBEsol": [85, 61, 115], "LDA": [93, 79, 129]}, "Hill_bulk_and_shear_moduli_GPa": {"r²SCAN+rVV10": [125, 99], "PBEsol": [136, 93], "LDA": [190, 108]}, "gap_eV": {"r²SCAN+rVV10": 3.9, "PBEsol": 3.14, "LDA": 3.27}, "lattice_constants_A": {"r²SCAN+rVV10": [5.266, 5.005, 5.058], "PBEsol": [5.268, 5.013, 5.062], "LDA": [5.202, 4.975, 5.014]}, "no_value": {"r²SCAN": "It relaxed to a structure nearer to the Pbcn phase. It ended 0.04 Å rms from the pure Pbcn phase, with 0 atoms over 0.7 Å from its sites, and -1% of the way to the monoclinic phase.", "HSE06": "It relaxed to a structure nearer to the Pbcn phase. It ended 0.05 Å rms from the pure Pbcn phase, with 0 atoms over 0.7 Å from its sites, and -1% of the way to the monoclinic phase."}, "what_explains_them_in_r²SCAN+rVV10": {"volume_per_cation_site_A3": 33.33, "density_g_per_cm3": 9.743, "by_element": {"Sn": {"coordination": 6.3, "bond_A": 2.106, "bader_charge_e": 2.6, "mean_born_charge_e": 4.51, "shift_against_O_pm_per_MV_per_cm": 0.88, "shift_against_O_pm_per_percent_of_strain": -2.1}, "Hf": {"coordination": 6.7, "bond_A": 2.128, "bader_charge_e": 2.73, "mean_born_charge_e": 5.16, "shift_against_O_pm_per_MV_per_cm": 0.85, "shift_against_O_pm_per_percent_of_strain": -1.58}, "O": {"coordination": 3.3, "bond_A": 2.122, "bader_charge_e": -1.35, "mean_born_charge_e": -2.5}}, "largest_shear_stress_that_the_held_shape_leaves_GPa": 0.6, "anions'_mean_polar_shift_A": 0.249, "effective_polar_frequency_per_cm": 293, "ions'_part_of_the_permittivity_33": {"linear": 20.3, "between fields of ±1 MV/cm": 20.3}, "with_the_ions_clamped": {"e33_C_per_m2": 0.53, "C33_GPa": 447}, "ions'_part_of_e33_C_per_m2": {"linear": -3.36, "between strains of ±0.5%": -3.35}}}, "tetragonal (P4₂/nmc)": {"mean_static_permittivity": {"r²SCAN+rVV10": 40.6, "r²SCAN": 38.3, "PBEsol": 46.8, "LDA": 53.7, "HSE06": 35.9}, "static_permittivity's_principal_values": {"r²SCAN+rVV10": [15.8, 45.0, 61.1], "r²SCAN": [15.9, 40.9, 58.1], "PBEsol": [17.1, 52.9, 70.4], "LDA": [17.1, 62.4, 81.7], "HSE06": [15.9, 35.3, 56.5]}, "mean_optical_permittivity": {"r²SCAN+rVV10": 4.61, "r²SCAN": 4.58, "PBEsol": 5.06, "LDA": 5.09, "HSE06": 4.31}, "Hill_bulk_and_shear_moduli_GPa": {"r²SCAN+rVV10": [176, 48]}, "gap_eV": {"r²SCAN+rVV10": 4.19, "r²SCAN": 4.18, "PBEsol": 3.42, "LDA": 3.51, "HSE06": 5.3}, "lattice_constants_A": {"r²SCAN+rVV10": [5.28, 5.051, 5.07], "r²SCAN": [5.313, 5.063, 5.08], "PBEsol": [5.272, 5.055, 5.075], "LDA": [5.191, 5.012, 5.032], "HSE06": [5.313, 5.062, 5.079]}, "share_of_Hf_and_Zr_with_eight_bonds_of_those_that_vacancies_allow": {"r²SCAN+rVV10": 0.58, "r²SCAN": 0.54, "PBEsol": 0.62, "LDA": 0.83, "HSE06": 0.54}, "what_explains_them_in_r²SCAN+rVV10": {"volume_per_cation_site_A3": 33.8, "density_g_per_cm3": 9.606, "by_element": {"Sn": {"coordination": 5.7, "bond_A": 2.06, "bader_charge_e": 2.59, "mean_born_charge_e": 4.35, "shift_against_O_pm_per_MV_per_cm": 1.79}, "Hf": {"coordination": 6.2, "bond_A": 2.119, "bader_charge_e": 2.74, "mean_born_charge_e": 5.18, "shift_against_O_pm_per_MV_per_cm": 2.65}, "O": {"coordination": 3.0, "bond_A": 2.104, "bader_charge_e": -1.35, "mean_born_charge_e": -2.49}}, "largest_shear_stress_that_the_held_shape_leaves_GPa": 1.1, "anions'_mean_tetragonal_shift_along_a_b_c_A": [0.36, 0.02, 0.02], "effective_polar_frequency_per_cm": 199, "ions'_part_of_the_permittivity_33": {"linear": 50.0, "between fields of ±1 MV/cm": 52.8}}}, "monoclinic (P2₁/c)": {"mean_static_permittivity": {"r²SCAN+rVV10": 18.3, "r²SCAN": 18.7, "PBEsol": 19.2, "LDA": 17.7, "HSE06": 18.2}, "static_permittivity's_principal_values": {"r²SCAN+rVV10": [14.1, 18.2, 22.7], "r²SCAN": [14.3, 18.7, 23.0], "PBEsol": [15.1, 19.1, 23.3], "LDA": [14.4, 17.8, 21.0], "HSE06": [14.1, 18.2, 22.3]}, "mean_optical_permittivity": {"r²SCAN+rVV10": 4.5, "r²SCAN": 4.48, "PBEsol": 4.94, "LDA": 4.95, "HSE06": 4.22}, "Hill_bulk_and_shear_moduli_GPa": {"r²SCAN+rVV10": [207, 82]}, "gap_eV": {"r²SCAN+rVV10": 3.88, "r²SCAN": 3.89, "PBEsol": 3.08, "LDA": 3.19, "HSE06": 5.03}, "lattice_constants_A": {"r²SCAN+rVV10": [5.357, 5.115, 5.1], "r²SCAN": [5.385, 5.13, 5.1], "PBEsol": [5.334, 5.115, 5.131], "LDA": [5.26, 5.064, 5.11], "HSE06": [5.392, 5.134, 5.089]}, "what_explains_them_in_r²SCAN+rVV10": {"angles_deg": [90.0, 90.0, 97.9], "volume_per_cation_site_A3": 34.6, "density_g_per_cm3": 9.385, "by_element": {"Sn": {"coordination": 6.1, "bond_A": 2.084, "bader_charge_e": 2.6, "mean_born_charge_e": 4.46, "shift_against_O_pm_per_MV_per_cm": 0.6}, "Hf": {"coordination": 6.5, "bond_A": 2.117, "bader_charge_e": 2.73, "mean_born_charge_e": 5.12, "shift_against_O_pm_per_MV_per_cm": 0.57}, "O": {"coordination": 3.3, "bond_A": 2.113, "bader_charge_e": -1.35, "mean_born_charge_e": -2.48}}, "largest_shear_stress_that_the_held_shape_leaves_GPa": 0.9, "effective_polar_frequency_per_cm": 320, "ions'_part_of_the_permittivity_33": {"linear": 13.6, "between fields of ±1 MV/cm": 13.7}}}}, "changes": {"from": "HfO2, stress-free", "the polar phase's mean static permittivity": {"r²SCAN+rVV10": 0.9, "PBEsol": 0.8, "LDA": 0.0, "methods_agree_on_the_sign": "too close to tell"}, "the polar phase's e33, in C/m²": {"r²SCAN+rVV10": -1.43, "PBEsol": -1.22, "LDA": -0.66, "methods_agree_on_the_sign": "yes"}, "the polar phase's d33 with its plane clamped, in pm/V": {"r²SCAN+rVV10": -4.76, "PBEsol": -4.16, "LDA": -2.03, "methods_agree_on_the_sign": "yes"}, "the tetragonal phase's mean static permittivity": {"r²SCAN+rVV10": -39.0, "r²SCAN": -83.8, "PBEsol": -38.6, "LDA": -2.5, "HSE06": -45.4, "methods_agree_on_the_sign": "yes"}, "the monoclinic phase's mean static permittivity": {"r²SCAN+rVV10": 1.0, "r²SCAN": 1.1, "PBEsol": 1.0, "LDA": 0.2, "HSE06": 1.2, "methods_agree_on_the_sign": "too close to tell"}}, "r²SCAN+rVV10_structure_of_the_polar_phase": {"cell_A": [[10.532, 0.0, 0.0], [0.0, 10.01, 0.0], [0.0, 0.0, 10.116]], "fractional_positions": {"Sn": "0.9803 0.9931 0.9965; 0.7707 0.4940 0.7443; 0.5182 0.7511 0.7432; 0.4755 0.4933 0.4937; 0.5203 0.2555 0.2478; 0.2701 0.4948 0.7481; 0.2699 0.4928 0.2457; 0.2287 0.2552 0.9966", "Hf": "0.9839 0.9905 0.5023; 0.0157 0.7576 0.7503; 0.0176 0.7583 0.2500; 0.9822 0.4922 0.0022; 0.9866 0.4928 0.4996; 0.0141 0.2587 0.7521; 0.0144 0.2570 0.2540; 0.7634 0.9894 0.7500; 0.7673 0.9918 0.2507; 0.7327 0.7572 0.0009; 0.7348 0.7580 0.4974; 0.7669 0.4929 0.2526; 0.7337 0.2592 0.0013; 0.7345 0.2581 0.5036; 0.4832 0.9907 0.9983; 0.4842 0.9934 0.5020; 0.5168 0.7626 0.2502; 0.4861 0.4922 0.0041; 0.5171 0.2579 0.7541; 0.2660 0.9906 0.7528; 0.2653 0.9945 0.2500; 0.2341 0.7582 0.0020; 0.2339 0.7601 0.5002; 0.2318 0.2566 0.5037", "O": "0.8628 0.8560 0.8756; 0.8842 0.8540 0.6255; 0.8660 0.8547 0.3748; 0.8868 0.8567 0.1249; 0.9322 0.5901 0.8216; 0.8177 0.5910 0.5673; 0.9336 0.5901 0.3210; 0.8150 0.5904 0.0729; 0.8594 0.3577 0.8740; 0.8888 0.3564 0.6240; 0.8611 0.3561 0.3759; 0.8868 0.3562 0.1259; 0.9307 0.0907 0.8203; 0.8157 0.0883 0.5727; 0.9319 0.0898 0.3254; 0.8188 0.0915 0.0733; 0.6107 0.8863 0.8732; 0.6334 0.8897 0.6244; 0.6162 0.8969 0.3752; 0.6366 0.8949 0.1243; 0.6819 0.6544 0.8215; 0.5679 0.6543 0.5663; 0.6829 0.6608 0.3200; 0.5666 0.6607 0.0728; 0.6078 0.3865 0.8843; 0.6431 0.3886 0.6365; 0.6086 0.3923 0.3835; 0.6371 0.3933 0.1312; 0.6817 0.1537 0.8260; 0.5679 0.1591 0.5746; 0.6841 0.1608 0.3219; 0.5686 0.1570 0.0716; 0.3593 0.8585 0.8791; 0.3865 0.8538 0.6294; 0.3653 0.8604 0.3773; 0.3863 0.8584 0.1268; 0.4323 0.5907 0.8233; 0.3172 0.5933 0.5715; 0.4322 0.5952 0.3182; 0.3166 0.5903 0.0701; 0.3581 0.3587 0.8817; 0.3882 0.3575 0.6292; 0.3550 0.3641 0.3821; 0.3916 0.3582 0.1342; 0.4320 0.0905 0.8222; 0.3171 0.0883 0.5730; 0.4322 0.0953 0.3244; 0.3178 0.0931 0.0714; 0.1109 0.8928 0.8797; 0.1349 0.8942 0.6278; 0.1151 0.8922 0.3776; 0.1387 0.8901 0.1295; 0.1808 0.6578 0.8216; 0.0677 0.6606 0.5718; 0.1823 0.6553 0.3231; 0.0661 0.6576 0.0724; 0.1081 0.3877 0.8835; 0.1382 0.3957 0.6331; 0.1074 0.3864 0.3825; 0.1392 0.3901 0.1323; 0.1813 0.1576 0.8195; 0.0652 0.1596 0.5736; 0.1813 0.1574 0.3258; 0.0676 0.1556 0.0741"}}, "notes_on_the_results": {"doubts": ["In r²SCAN+rVV10, r²SCAN, PBEsol and HSE06 the tetragonal cell has distorted with the cell's own period, and only 54 to 62% of the Hf and Zr that could have eight bonds keep them. That can halve its permittivity. The other methods are in a less distorted form."]}, "run_times": ["one phase's search with PET-MAD, and its r²SCAN+rVV10 relaxations in our DFT code, 3 runs (96 atoms): 214 to 339 s each on 4 vCPUs (AMD EPYC).", "one phase's search with PET-MAD, and its r²SCAN+rVV10 relaxations in our DFT code, 3 runs (96 atoms): 189 to 377 s each on 8 vCPUs (AMD EPYC).", "r²SCAN+rVV10 relaxations and responses to fields and strains, for 3 phases, in our DFT code (96 atoms): 6,563 s on 16 vCPUs (Intel Xeon).", "the phases relaxed again in r²SCAN, in our DFT code, with steps from PET-MAD (96 atoms): 216 s on 8 vCPUs (AMD EPYC).", "r²SCAN relaxations and responses to fields and strains, for 2 phases, in our DFT code (96 atoms): 1,164 s on 16 vCPUs (AMD EPYC).", "the phases relaxed again in PBEsol, in our DFT code, with steps from PET-MAD (96 atoms): 113 s on 8 vCPUs (AMD EPYC).", "PBEsol relaxations and responses to fields and strains, for 3 phases, in our DFT code (96 atoms): 1,409 s on 16 vCPUs (AMD EPYC).", "the phases relaxed again in LDA, in our DFT code, with steps from PET-MAD (96 atoms): 158 s on 8 vCPUs (AMD EPYC).", "LDA relaxations and responses to fields and strains, for 3 phases, in our DFT code (96 atoms): 1,288 s on 16 vCPUs (AMD EPYC).", "HSE06 relaxations and responses to fields and strains, for 3 phases, in our DFT code (96 atoms): 499 s on one H200."]}